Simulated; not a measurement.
{"formula": "SrLa2F8", "space_group": "Cm", "property": "Raman spectrum", "method": {"name": "harmonic modes at Γ, from force constants, Born charges and Raman tensors by perturbation theory in r²SCAN, with Placzek's formula for a powder's areas at 532 nm and 300 K, off resonance", "program": "The DFT code, with our own scripts for the modes, their symmetries and their areas", "known_error": "In our tests on 40 insulators, half of 110 measured Raman lines were met within 1.4%, and nine in ten within 7%; the line of largest area was the one that is measured strongest in 8 of 10 crystals (whose spectra we took from memory), and no efficiency was set against a measured one."}, "notes": ["Strongest means of largest area. Widths aren't calculated, and a narrow line may stand taller.", "Only a few kinds of bond are examined in naming a mode's motion, so it may also stretch others.", "Stability away from Γ wasn't calculated.", "The remaining notes are on the crystal's structure and ground state.", "The gap of a halide in r²SCAN is typically 25 to 35% too narrow, by our tests."], "caution": "Some of these results are doubtful; see the notes after them.", "values": {"lines_allowed_by_symmetry": 30, "strongest_line_cm-1": 296, "strongest_line_percent_of_area": 17, "strongest_line_efficiency_1e-9_per_cm_per_sr": 12, "total_efficiency_1e-9_per_cm_per_sr": 68, "lines": [{"frequency_cm-1": 55, "symmetry": "A″", "area_percent_of_strongest": 14, "kinetic_energy_and_motion": "La 85%"}, {"frequency_cm-1": 92, "symmetry": "A′", "area_percent_of_strongest": 12, "kinetic_energy_and_motion": "Sr 78%, La 16%"}, {"frequency_cm-1": 93, "symmetry": "A″", "area_percent_of_strongest": 8, "kinetic_energy_and_motion": "F 81%, La 17%"}, {"frequency_cm-1": 113, "symmetry": "A′", "area_percent_of_strongest": 3, "kinetic_energy_and_motion": "F 67%, La 19%"}, {"frequency_cm-1": 119, "symmetry": "A′", "area_percent_of_strongest": 3, "kinetic_energy_and_motion": "F 72%, Sr 20%"}, {"frequency_cm-1": 148, "symmetry": "A″", "area_percent_of_strongest": 4, "kinetic_energy_and_motion": "F 37%, Sr 35%, La 28%"}, {"frequency_cm-1": 149, "symmetry": "A′", "area_percent_of_strongest": 13, "kinetic_energy_and_motion": "F 39%, Sr 37%, La 25%; stretches Sr–F"}, {"frequency_cm-1": 164, "symmetry": "A′", "area_percent_of_strongest": 10, "kinetic_energy_and_motion": "F 64%, La 34%"}, {"frequency_cm-1": 177, "symmetry": "A″", "area_percent_of_strongest": 5, "kinetic_energy_and_motion": "Sr 43%, F 33%, La 24%; stretches Sr–F"}, {"frequency_cm-1": 180, "symmetry": "A′", "area_percent_of_strongest": 12, "kinetic_energy_and_motion": "F 67%, La 21%"}, {"frequency_cm-1": 188, "symmetry": "A″", "area_percent_of_strongest": 6, "kinetic_energy_and_motion": "F 97%"}, {"frequency_cm-1": 203, "symmetry": "A′", "area_percent_of_strongest": 11, "kinetic_energy_and_motion": "F 87%"}, {"frequency_cm-1": 220, "symmetry": "A″", "area_percent_of_strongest": 14, "kinetic_energy_and_motion": "F 73%, La 27%"}, {"frequency_cm-1": 222, "symmetry": "A′", "area_percent_of_strongest": 10, "kinetic_energy_and_motion": "F 80%, La 19%"}, {"frequency_cm-1": 234, "symmetry": "A″", "area_percent_of_strongest": 5, "kinetic_energy_and_motion": "F 98%; stretches Sr–F"}, {"frequency_cm-1": 239, "symmetry": "A′", "area_percent_of_strongest": 18, "kinetic_energy_and_motion": "F 91%"}, {"frequency_cm-1": 240, "symmetry": "A″", "area_percent_of_strongest": 15, "kinetic_energy_and_motion": "F 82%, La 17%; stretches La–F"}, {"frequency_cm-1": 249, "symmetry": "A″", "area_percent_of_strongest": 6, "kinetic_energy_and_motion": "F 74%, La 26%; stretches La–F"}, {"frequency_cm-1": 261, "symmetry": "A″", "area_percent_of_strongest": 6, "kinetic_energy_and_motion": "F 89%; stretches La–F"}, {"frequency_cm-1": 263, "symmetry": "A′", "area_percent_of_strongest": 41, "kinetic_energy_and_motion": "F 98%; stretches Sr–F"}, {"frequency_cm-1": 268, "symmetry": "A′", "area_percent_of_strongest": 12, "kinetic_energy_and_motion": "F 86%; stretches La–F"}, {"frequency_cm-1": 284, "symmetry": "A″", "area_percent_of_strongest": 10, "kinetic_energy_and_motion": "F 98%; stretches La–F"}, {"frequency_cm-1": 287, "symmetry": "A′", "area_percent_of_strongest": 16, "kinetic_energy_and_motion": "F 92%; stretches La–F"}, {"frequency_cm-1": 296, "symmetry": "A″", "area_percent_of_strongest": 100, "kinetic_energy_and_motion": "F 98%; stretches La–F"}, {"frequency_cm-1": 304, "symmetry": "A′", "area_percent_of_strongest": 26, "kinetic_energy_and_motion": "F 96%; stretches La–F"}, {"frequency_cm-1": 329, "symmetry": "A′", "area_percent_of_strongest": 40, "kinetic_energy_and_motion": "F 99%; stretches La–F"}, {"frequency_cm-1": 339, "symmetry": "A′", "area_percent_of_strongest": 28, "kinetic_energy_and_motion": "F 97%; stretches La–F"}, {"frequency_cm-1": 341, "symmetry": "A″", "area_percent_of_strongest": 70, "kinetic_energy_and_motion": "F 96%; stretches La–F"}, {"frequency_cm-1": 386, "symmetry": "A′", "area_percent_of_strongest": 57, "kinetic_energy_and_motion": "F 100%; stretches La–F and Sr–F"}, {"frequency_cm-1": 419, "symmetry": "A″", "area_percent_of_strongest": 2, "kinetic_energy_and_motion": "F 100%; stretches La–F"}], "optical_modes_by_where_symmetry_allows_them": {"Raman and infrared": "16A′ + 14A″"}, "mean_electronic_permittivity": 2.45}, "structure": {"cell": {"a": 7.289, "b": 10.835, "c": 4.458, "beta": 105.52}, "sites": [["Sr", "2a", 0, 0, 0], ["La", "4b", 0.0111, 0.3204, 0.3853], ["F", "2a", 0.3737, 0, 0.0828], ["F", "2a", 0.6507, 0, 0.6872], ["F", "4b", -0.0016, 0.2322, 0.8763], ["F", "4b", 0.1976, 0.1337, 0.4412], ["F", "4b", 0.3141, 0.3656, 0.2851]], "relaxed_in": "r²SCAN", "starting_structure": "a calculated one from the Alexandria database"}, "ground_state": {"method": "r²SCAN", "program": "dft", "energy_above_hull_meV_per_atom": 72, "magnetic_order": "none"}, "notes_on_the_results": {"notes": ["The line at 341 cm⁻¹ is 70% as strong as the strongest, so the calculation's error could make them change places.", "In the vibration at 296 cm⁻¹, with the largest move of an atom taken as 0.1 Å, the first-order changes of length include −0.10 to +0.10 Å for La–F (2.41 to 2.45 Å long, and changing most at 2.41) and −0.05 to +0.05 Å for Sr–F (2.55 to 2.65 Å long, and changing most at 2.55).", "For the three strongest lines, the sites with at least 15% of the kinetic energy are: F4 (40%), F5 (29%) and F1 (17%) in the A″ line at 296 cm⁻¹; F3 (77%) in the A″ line at 341 cm⁻¹; F5 (45%) and F4 (33%) in the A′ line at 386 cm⁻¹. An element's sites are numbered in the structure's order.", "Polar modes are given at their transverse frequencies, with only the Raman area that is scattered within about 15 cm⁻¹ of those. Their longitudinal and oblique waves scatter at other frequencies, up to 457 cm⁻¹, and are left out of the lines, the total and the shares."]}, "run_times": {"this_property": ["r²SCAN DFPT Γ-point phonons, permittivity and Born charges with their ground state (11 atoms, 75 k-points, further k-points of its own for the field's response): 42 s on 16 vCPUs (Intel Xeon).", "r²SCAN DFPT Raman tensors and χ⁽²⁾ with their ground state (11 atoms, 36 k-points, further k-points of its own for the field's response): 32 s on 16 vCPUs (Intel Xeon).", "Together these used 20 vCPU-minutes."]}}